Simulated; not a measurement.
{"formula": "C12H8O4", "space_group": "P-1", "property": "band gap under pressure", "method": {"name": "r²SCAN+rVV10, from cells of slightly less and more volume with the shape and atoms relaxed, at 0 K", "program": "dft", "known_error": "In our tests of r²SCAN on nine mostly stiff crystals without moments, the gap's dE/d ln V was on average 1.0 eV from the measured one and its dE/dP 7 meV per GPa, though a soft crystal's error per GPa can be many times that."}, "notes": ["Its molecules, chains or layers are only weakly bound to one another, so the modulus, and any slope per GPa, is rough.", "The remaining notes are on the crystal's structure and ground state.", "In a crystal of molecules, the gap in r²SCAN+rVV10 was typically 35 to 45% narrower than by G₀W₀ in our tests."], "caution": "The crystal's structure or ground state is in some doubt; see the notes after the results.", "structure": {"cell": {"a": 3.636, "b": 6.235, "c": 9.678, "alpha": 87.64, "beta": 96.12, "gamma": 93.79}, "sites": [["C", "2i", -0.0643, 0.1024, 0.0137], ["C", "2i", -0.0654, 0.1624, 0.1531], ["C", "2i", 0.189, 0.7625, 0.0993], ["C", "2i", 0.0549, 1.0271, 0.261], ["C", "2i", 0.1845, 0.8256, 0.2339], ["C", "2i", 0.3216, 0.6806, 0.3496], ["H", "2i", -0.1671, 0.3164, 0.1737], ["H", "2i", 0.0537, 1.0729, 0.3675], ["H", "2i", 0.2915, 0.6079, 0.0806], ["H", "2i", 0.3752, 0.6366, 0.5481], ["O", "2i", 0.2672, 0.7414, 0.4737], ["O", "2i", 0.4767, 0.5156, 0.33]], "relaxed_in": "r²SCAN+rVV10", "starting_structure": "a measured one from the Crystallography Open Database"}, "values": {"gap_slope_with_pressure_meV_per_GPa": -139, "gap_slope_with_log_volume_eV": 2.07, "least_direct_gap_slope_with_log_volume_eV": 1.08, "hydrostatic_bulk_modulus_GPa": 14.9}, "ground_state": {"method": "r²SCAN+rVV10", "program": "dft", "energy_above_hull_meV_per_atom": 167, "band_gap_eV": 2.27, "magnetic_order": "none"}, "notes_on_the_results": {"notes": ["With 2% less and more volume (steps of 0.02 in ln V), and the shape and atoms relaxed, the pressure changes by +0.33 and −0.27 GPa, which is a bulk modulus of 14.9 GPa. Each 1% of volume changes a by 0.50%, b by 0.54% and c by −0.05%, and the angles too.", "The r²SCAN+rVV10 gap changes by −42 meV when squeezed and by +41 meV when stretched, so dE/d ln V is 2.07 eV and dE/dP is −139.3 meV per GPa.", "The least direct gap changes by −22 meV when squeezed and by +21 meV when stretched, so its dE/d ln V is 1.08 eV and its dE/dP is −72.3 meV per GPa.", "The remaining notes are on the crystal's structure and ground state.", "The crystal's relaxation moved far from the starting structure.", "Its volume ends 7% smaller and its cell's b ends 17% shorter than in the measured structure from which it began. The calculation leaves out thermal and zero-point expansion."]}, "run_times": {"this_property": ["r²SCAN+rVV10 relaxation in a fixed cell, 11 runs (24 atoms, 180 k-points): from 12 s to 46 s (both of those: 5 steps) on 16 vCPUs, summing to 3.6 min.", "r²SCAN+rVV10 single point with band energies, 3 runs (24 atoms, 48 k-points): from 5 s (bands at 71 k-points) to 9 s (bands at 81 k-points) on 16 vCPUs (AMD EPYC), summing to 21 s.", "Together these used 63 vCPU-minutes."]}}